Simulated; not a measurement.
{"material": "amorphous Ge₁₇Te₈₃", "family": "infrared chalcogenide glasses", "design": {"base": "Te", "second": "Ge", "second_percent": 17, "third": null, "third_percent": 0, "fourth": null, "fourth_percent": 0}, "nominal_atomic_percent": {"Ge": 17.0, "Te": 83.0}, "method": "One cell of this glass, which learned potentials quenched from the melt and DFT then relaxed. One cell's values scatter about the glass's. The melts were cooled under a load, which was chosen to bring six trial glasses near their measured densities. So fast a quench leaves more disorder than a real glass has, and the composition may really crystallise or unmix. VASP then calculated the cells in r²SCAN+rVV10 at one k-point, without spin. A cell counts as relaxed if no force is over 0.15 eV/Å. A learned potential proposes how the ions follow a strain or a field, and directions in which it slides are pinned. That can leave one cell's modulus a fifth too high. The moduli are Voigt's averages, an upper bound. Neighbours are counted within 0.4 Å of the sum of their covalent radii but not across four-membered rings, and their means are over the atoms. The mean bond length averages each kind of bond's median. The formation energy is from the elements' crystals and molecules, whose runs had their own cutoff and k-meshes, with no correction. The electrons' responses are plain r²SCAN's. The spectrum is of independent electrons on a finer mesh, with the empty bands raised by HSE06's shift. Tauc's line is fitted where α is 100,000 to 400,000 per cm. The index is at 1550 nm, from that spectrum alone. The index leaves out the defects' absorption, below the Tauc gap or under 0.25 eV in r²SCAN. A nearly gapless cell's index can be a fifth from the others'.", "check_against_measurements": {"summary": "Against measurements on chalcogenide films and glasses, this method's mean error, and its root-mean-square error in a change, were: density 3% low and 4% (32 cases, and 1 with no value); Young's modulus 14% low and 20% (32 cases); index 7% high and 11% (18 cases); dielectric constant κ 4% high and 24% (8 cases, and 2 with no value); Tauc gap 22% low and 29% (27 cases). Over amorphous materials of all sorts, they were 1% high and 2% for 50 bond lengths, and 1% high and 13% for 53 coordination numbers. Between like materials the Tauc gap did no better than predicting no change. There were too few cases to judge dielectric constant κ. No formation energy or thermal conductivity was compared.", "properties": {"density": {"bar": "met", "least_change_taken_as_resolved": "10%"}, "Young's modulus": {"bar": "missed, with an error in a change of 20%, against a bar of 13% and 44% for predicting no change", "least_change_taken_as_resolved": "22%"}, "refractive index": {"bar": "missed, with an error in a change of 11%, against a bar of 3.5% and 22% for predicting no change", "least_change_taken_as_resolved": "13%"}, "mean bond length": {"bar": "missed, with an error in a change of 2.7% among films, against a bar of 2% and 22% for predicting no change", "least_change_taken_as_resolved": "4%"}, "mean coordination number": {"bar": "missed, with an error in a change of 13% (15% among films), against a bar of 10% and 69% for predicting no change", "least_change_taken_as_resolved": "17%"}}, "failed": {"Tauc gap, between like materials": "an error in a change of 29%, against a bar of 9% and 24% for predicting no change"}}, "atoms_in_the_cell": {"Ge": 17, "Te": 83}, "density_g_per_cm3": 5.568, "youngs_modulus_gpa": 20.177, "mean_coordination": 2.56, "mean_bond_length_angstrom": 2.76, "formation_energy_ev_per_atom": 0.087, "bulk_modulus_gpa": 17.096, "shear_modulus_gpa": 7.741, "failures": [], "structure_from_the_learned_potential": {"cubic_cell_side_angstrom": 15.1, "positions_angstrom": {"Ge": [[1.286, 9.081, 12.938], [8.805, 14.746, 5.977], [5.852, 4.993, 9.69], [9.473, 11.748, 8.385], [3.222, 3.332, 6.63], [2.76, 4.161, 10.274], [9.214, 1.727, 2.616], [5.848, 9.833, 3.554], [9.88, 1.663, 6.976], [3.347, 12.462, 14.804], [9.071, 8.645, 3.395], [3.856, 5.829, 2.072], [3.147, 12.291, 11.329], [13.089, 7.94, 3.591], [5.982, 7.498, 14.586], [5.74, 2.87, 3.647], [7.882, 11.301, 0.601]], "Te": [[13.832, 14.486, 14.938], [0.395, 14.077, 2.385], [13.251, 3.616, 11.904], [8.206, 3.636, 4.06], [14.941, 9.451, 4.536], [2.586, 1.441, 1.832], [3.572, 7.804, 6.053], [1.178, 4.969, 6.847], [6.387, 11.334, 10.137], [11.199, 6.865, 12.919], [11.058, 2.379, 13.051], [13.364, 8.237, 11.034], [14.29, 10.549, 12.452], [9.779, 4.718, 14.198], [13.133, 2.911, 0.978], [13.047, 8.339, 1.037], [11.662, 1.042, 3.463], [3.422, 8.574, 3.426], [4.278, 0.984, 12.594], [5.604, 9.946, 0.426], [12.961, 0.066, 12.248], [8.488, 1.81, 0.129], [13.99, 13.81, 4.65], [11.997, 12.743, 11.097], [1.824, 14.811, 14.19], [10.13, 10.321, 14.723], [7.519, 5.759, 7.859], [3.759, 6.532, 9.867], [11.227, 5.382, 5.931], [4.779, 3.151, 1.18], [0.362, 3.854, 9.22], [11.463, 11.99, 2.883], [8.916, 3.283, 8.742], [7.385, 10.261, 7.724], [11.383, 10.107, 9.223], [3.357, 9.702, 11.439], [8.325, 10.452, 12.366], [6.897, 5.859, 1.31], [0.793, 13.062, 12.191], [14.617, 4.38, 14.343], [9.166, 7.784, 0.908], [13.366, 5.378, 4.054], [2.651, 0.9, 5.912], [8.245, 13.829, 9.827], [14.345, 8.098, 6.975], [6.742, 14.636, 7.535], [11.036, 8.562, 5.114], [2.83, 3.428, 12.732], [11.032, 5.889, 10.331], [12.149, 2.635, 6.086], [1.272, 3.128, 3.59], [3.088, 10.273, 7.337], [4.905, 13.489, 1.614], [3.379, 13.469, 8.975], [3.529, 6.614, 14.465], [0.963, 9.19, 8.882], [4.765, 4.798, 5.111], [11.277, 14.152, 1.226], [10.485, 0.702, 9.355], [9.641, 13.15, 12.728], [10.57, 12.866, 6.318], [5.199, 0.507, 4.698], [2.988, 12.414, 3.554], [1.852, 0.486, 9.858], [14.692, 10.562, 1.381], [14.5, 0.21, 8.524], [14.439, 12.584, 8.466], [11.375, 4.986, 1.547], [4.595, 2.732, 8.911], [8.466, 11.21, 3.24], [6.979, 1.646, 11.828], [7.617, 13.871, 0.047], [1.838, 8.904, 0.403], [7.115, 7.85, 4.864], [7.175, 7.689, 12.297], [1.008, 5.434, 2.075], [5.096, 11.801, 5.327], [0.97, 12.531, 6.094], [9.423, 7.868, 9.056], [0.54, 6.77, 11.982], [7.973, 14.652, 3.485], [7.011, 4.435, 12.009], [5.136, 13.075, 12.842]]}}, "structure_relaxed_by_dft": {"cubic_cell_side_angstrom": 15.222, "positions_angstrom": {"Ge": [[1.481, 9.28, 13.288], [8.891, 14.986, 5.82], [5.897, 4.958, 9.761], [9.433, 11.868, 8.178], [3.235, 3.458, 6.702], [2.721, 4.243, 10.334], [9.495, 1.966, 2.728], [5.96, 9.935, 3.574], [9.998, 1.732, 6.933], [3.227, 12.534, 14.91], [9.303, 8.858, 3.448], [4.168, 5.666, 2.001], [3.065, 12.415, 11.421], [13.337, 8.106, 3.679], [6.251, 7.556, 14.817], [5.893, 2.775, 3.746], [7.94, 11.376, 0.582]], "Te": [[13.77, 14.492, 15.147], [0.293, 14.431, 2.465], [13.219, 3.696, 11.896], [8.308, 3.675, 4.303], [0.039, 9.371, 4.855], [2.594, 1.437, 1.902], [4.033, 7.751, 6.143], [1.251, 5.24, 6.869], [6.385, 11.508, 10.14], [11.149, 7.239, 12.7], [11.144, 2.321, 12.987], [13.725, 7.776, 11.528], [14.534, 10.573, 12.603], [9.654, 4.419, 14.49], [13.139, 2.814, 0.918], [13.354, 8.749, 1.184], [11.834, 0.996, 3.572], [3.703, 8.417, 3.456], [4.179, 1.008, 12.81], [5.683, 10.055, 0.317], [12.895, 15.08, 12.407], [8.626, 1.976, 0.212], [14.031, 13.693, 4.667], [12.032, 12.664, 11.13], [1.629, 14.819, 14.357], [10.151, 10.473, 14.69], [7.664, 5.534, 7.935], [3.856, 6.584, 9.804], [11.3, 5.485, 5.861], [4.968, 2.915, 1.245], [0.358, 4.05, 9.189], [11.447, 12.116, 2.665], [9.123, 3.187, 8.883], [7.274, 10.416, 7.704], [11.19, 10.261, 9.186], [3.423, 9.845, 11.621], [8.217, 10.617, 12.245], [6.919, 6.015, 1.585], [0.649, 13.143, 12.248], [14.597, 4.406, 14.491], [9.615, 8.051, 0.964], [13.529, 5.454, 3.854], [2.657, 0.99, 6.03], [8.44, 13.987, 9.613], [14.382, 7.924, 7.166], [6.788, 14.925, 7.39], [11.262, 8.677, 5.202], [2.586, 3.439, 12.759], [10.921, 6.008, 10.249], [12.249, 2.763, 6.07], [1.313, 3.313, 3.517], [2.924, 10.101, 7.218], [4.753, 13.577, 1.645], [3.213, 13.547, 9.037], [3.819, 6.613, 14.581], [0.977, 9.036, 8.986], [4.922, 4.727, 5.174], [11.185, 14.403, 1.204], [10.761, 0.457, 9.138], [9.697, 13.081, 12.89], [10.516, 12.947, 6.103], [5.146, 0.438, 4.789], [2.854, 12.624, 3.617], [1.861, 0.489, 10.134], [0.026, 10.683, 1.72], [14.634, 0.471, 8.707], [14.319, 12.982, 8.502], [11.447, 4.868, 1.629], [4.553, 2.747, 9.028], [8.494, 11.388, 3.208], [6.855, 1.585, 12.007], [7.545, 13.833, 15.082], [2.09, 8.989, 0.627], [7.359, 8.118, 5.014], [7.592, 7.541, 12.564], [0.762, 5.582, 2.007], [4.957, 11.772, 5.327], [0.982, 12.986, 6.313], [9.291, 7.913, 8.988], [0.912, 6.814, 12.517], [8.034, 14.984, 3.349], [6.934, 4.411, 12.14], [5.022, 13.253, 12.971]]}}, "run_times": ["melt and quench on a learned NEP in LAMMPS, and an anneal on PET-MAD-S 1.6, 6 runs (100 atoms): 801 to 1,432 s each on 4 vCPUs (AMD EPYC).", "r²SCAN+rVV10 relaxation in VASP, 6 runs (100 atoms): 914 to 2,281 s each on 16 vCPUs (AMD EPYC, Intel Xeon).", "r²SCAN response to a field in VASP (100 atoms): 1,595 s on 16 vCPUs (Intel Xeon).", "r²SCAN+rVV10 force constants in VASP (100 atoms): 561 s on 16 vCPUs (Intel Xeon).", "r²SCAN+rVV10 elastic constants in VASP, 6 runs (100 atoms): 786 to 2,176 s each on 16 vCPUs (AMD EPYC, Intel Xeon).", "HSE06 levels in VASP, 4 runs (100 atoms): 183 to 303 s each on 16 vCPUs (AMD EPYC).", "r²SCAN optical spectrum in VASP, 4 runs (100 atoms): 518 to 971 s each on 16 vCPUs (AMD EPYC).", "r²SCAN response to a field in VASP, with no result, 3 runs: 64 to 188 s each on 16 vCPUs (AMD EPYC, Intel Xeon)."]}